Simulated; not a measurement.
{"step": "SiH3* → SiH2* + H*", "face": "C49-TiSi₂(021)", "about": "Part of a network of reactions for the thermal atomic layer deposition of TiSi2 on itself. The slab was cut from the crystal at rev-vdW-DF2's lattice (a = 3.537, b = 13.585, c = 3.572 Å), and is 8.6 Å thick, with its lowest 56% of atoms held and Si outermost. In rev-vdW-DF2 it had the lowest surface energy, by only 0.1%, of 34 endings of 9 low-index faces that aren't polar, each in its smallest cell, at chemical potentials midway between those of the film's equilibria with its two neighbouring solids. In rev-vdW-DF2's tests of this slab with Cl, CO and an adatom, a finer k-mesh than the energies' moved an energy of adsorption by up to 0.010 eV (0.7%), a wider cell (where the site was the same) by 0.01 eV (0.8%), and more held layers by 0.04 eV (3.3%), where the percentages are of those energies' mean size. By rev-vdW-DF2's static energies this ending would take up more Si even at the film's Si-poor limit, so a lone fragment here binds to a face that would probably be partly covered. The solid TiSi2 of a cycle's reactions is the usual form, against which this one's static energy is -0.015 eV an atom in rev-vdW-DF2. The film is taken to be this form of the crystal, though it may grow in another, or be amorphous.", "method": "Plane-wave PAW DFT in our DFT code. rev-vdW-DF2 made the structures and vibrations, from starts that learned potentials proposed, and r²SCAN+rVV10, optB88-vdW and RPBE are single points on those structures. optB88-vdW is close kin to rev-vdW-DF2, so their agreement shows little, and RPBE has no dispersion, so it binds large fragments too weakly. A star marks what is adsorbed. Each fragment is alone in its cell on a clean face, where a film that grows is crowded and rough. Energies are electronic, with no zero-point energy unless they say so. The slab is Ti30Si60, with its lowest 50 atoms held, in a cell of 1.36 nm² by 25 Å, with a dipole correction. Its k-mesh is 2×2 shifted for structures and 3×3 for energies, which are extrapolated from a Gaussian smearing of 0.2 eV. Each energy had a search for lower electronic states. rev-vdW-DF2's also tested for a magnet, and the other methods have spin only where it found one. Wavenumbers are with the slab held still, so by the reduced mass the stretch of a bond to one of its atoms is too low, by up to about half where that atom is much the lighter. Reactants and products are each at their lowest found, and apart, from runs that aren't among those timed here. Atoms count as bonded within 1.22 times the sum of their covalent radii plus 0.1 Å, and hollows of different stacking aren't told apart.", "search": "The learned potential PET-MAD began 18 scans and 40 guesses with the bonds half made, and refined the lowest, which it also tried at 24 other places. Another learned potential climbed from 32 copies of the lowest tops. DFT tried 2 of the lowest paths, and a lower one may exist. Moves between sites and conformers are taken to be faster than the step. One calculator jumped between all these structures, which is the likely cause of any warning on its trajectory's energy.", "known_errors": ["Against 15 barriers of small molecules on Ru, Rh, Ir and NiAl, derived from measurements (three are those of functionals that match molecular beams, one of them RPBE), the mean absolute error was 0.41 eV (46% of the mean size) in rev-vdW-DF2, 0.50 (55%) in r²SCAN+rVV10, 0.35 (39%) in optB88-vdW and 0.16 (18%) in RPBE. On average rev-vdW-DF2 put the 7 from the gas 0.56 eV (77%) too low, the 5 splittings on the surface 0.29 eV (31%) too low and the 3 recombinations 0.28 eV (22%) too high. In rev-vdW-DF2, 29 differences between them of over 0.2 eV (0.87 on average) were 58% off, and 86% had the right sign. So rev-vdW-DF2 missed our pass mark (0.2 eV and 25%, with differences under 50% off and 85% right in sign). RPBE met it. Trends between faces are barely tested. No measured case had a halogen, a precursor or a large ligand, or was on Mo or a silicide.", "A random 162 steps were searched again on PET-MAD alone, about three times as hard and from another seed. In rev-vdW-DF2 its top was over 0.1 eV lower (about 14% of a typical barrier) in 24, and that much higher in 11. Only 10 of the lower ones were converged saddles that lead to the products, and those were at most 0.5 eV lower.", "As a test of the program alone, VASP made r²SCAN+rVV10 single points on the same structures for 1099 steps of smaller fragments without spin. Its barriers differed from our DFT code's by a mean 0.004 eV (0.6% of their mean size), and by at most 0.03."], "outcome": "The top is a saddle that was converged on DFT's forces, with a negative curvature along its mode. DFT relaxations from its two sides gave the structures before and after it. Those could stop at 0.05 eV/Å, so either may be a shelf and no true minimum.", "top_above_the_reactants_eV": {"rev-vdW-DF2": 0.55, "r²SCAN+rVV10": 0.63, "optB88-vdW": 0.58, "RPBE": 0.59, "range": "0.08 eV, 14% of their mean size (0.08 eV without RPBE)"}, "reaction_energy_eV": {"rev-vdW-DF2": -0.03, "r²SCAN+rVV10": -0.17, "optB88-vdW": 0.05, "RPBE": 0.04, "range": "0.22 eV, of values near zero (0.22 eV without RPBE)", "signs": "differ"}, "rates": {"about": "By transition-state theory, at kT/h over the highest in free energy of the top and the two sides, with no tunnelling, diffusion or count of equivalent paths. Where two fragments meet, a constant is per site, and is to be multiplied by both coverages. The adsorbate's atoms vibrate harmonically on a rigid slab, with imaginary modes and those under 50 cm⁻¹ raised to that, which understates the entropy of what is loosely bound.", "°C": [200, 300, 400], "forward": {"rev-vdW-DF2_zero_point_change_to_the_top_eV": -0.08, "rev-vdW-DF2_prefactor_over_the_top_at_300_°C_per_s": "7.8e+12", "log10_rate_constant_per_s": {"rev-vdW-DF2": [7.9, 8.8, 9.4], "r²SCAN+rVV10": [7.0, 8.1, 8.9], "optB88-vdW": [7.6, 8.6, 9.2], "RPBE": [7.4, 8.4, 9.1], "range": [0.9, 0.7, 0.5], "range_without_RPBE": [0.9, 0.7, 0.5]}}, "backward": {"rev-vdW-DF2_zero_point_change_to_the_top_eV": -0.03, "rev-vdW-DF2_prefactor_over_the_top_at_300_°C_per_s": "1.8e+13", "log10_rate_constant_per_s": {"rev-vdW-DF2": [7.3, 8.4, 9.2], "r²SCAN+rVV10": [5.0, 6.5, 7.6], "optB88-vdW": [7.9, 8.9, 9.6], "RPBE": [7.7, 8.7, 9.4], "range": [2.9, 2.4, 2.0], "range_without_RPBE": [2.9, 2.4, 2.0]}}}, "in_rev-vdW-DF2": {"apart": {"SiH3*": "Si to 1 Si and 1 Ti; H to 1 Ti", "H*": "H to 1 Si", "SiH2*": "Si to 2 Si and 2 Ti; H to 1 Ti"}, "along_the_path": {"before": {"eV_against_the_top_on_the_structures_mesh": -0.53, "parting_Si1–H2_Å": 1.56, "bonded": "Si to 1 Si and 1 Ti; H to 1 Ti"}, "top": {"eV_against_the_top_on_the_structures_mesh": 0.0, "parting_Si1–H2_Å": 2.31, "bonded": "Si to 1 Si and 1 Ti; H to 1 Si and 1 Ti"}, "after": {"eV_against_the_top_on_the_structures_mesh": -0.03, "parting_Si1–H2_Å": 2.65, "bonded": "Si to 1 Si and 1 Ti; H to 1 Si and 1 Ti"}}, "at_the_top": {"bonds_to_the_slab_Å": {"Si1–Si(s)": [2.33], "Si1–Ti(s)": [2.63], "H2–Si(s)": [1.66], "H2–Ti(s)": [1.97]}, "own_bonds_Å": {"Si1–H3": 1.5, "Si1–H4": 1.5}, "bader_charge_e": -0.61, "bader_charges_e": {"Si1": 1.24, "H2": -0.57, "H3": -0.64, "H4": -0.64}, "work_function_eV": {"clean": 4.95, "with_it": 4.88}, "d_band_centre_of_the_bonded_atoms_when_clean_eV": 1.01, "largest_move_of_a_slab_atom_Å": 0.24, "wavenumbers_cm-1": "284i 94 189 303 427 483 514 891 968 1269 2102 2124", "structure_Å": "Si1 0.00 0.00 1.33; H2 -0.22 2.10 0.39; H3 -0.90 0.69 2.31; H4 0.87 -0.96 2.07; Ti(s) 0.59 1.01 -1.03; Si(s) -1.22 -1.12 -0.30; Si(s) 0.52 3.54 0.01"}}, "run_times": ["a search for a fragment's poses with the learned potential PET-MAD (94 atoms): 182 s on 16 vCPUs (Intel Xeon).", "a search for a step's saddles with the learned potential PET-MAD (94 atoms): 788 s on 16 vCPUs (AMD EPYC).", "rev-vdW-DF2 search for a saddle and its ends in our DFT code, with the learned potential PET-MAD choosing the steps (94 atoms): 439 s on 16 vCPUs (AMD EPYC).", "rev-vdW-DF2 relaxation of a slab in our DFT code (90 atoms): 52 s on 16 vCPUs (Intel Xeon).", "rev-vdW-DF2 single point on a slab in our DFT code, with a search for lower electronic states, 3 runs (90 to 94 atoms): 31 to 283 s each on 16 vCPUs (AMD EPYC, Intel Xeon).", "r²SCAN+rVV10 single point on a slab in our DFT code, with a search for lower electronic states, 2 runs (90 to 94 atoms): 119 to 126 s each on 16 vCPUs (AMD EPYC).", "optB88-vdW single point on a slab in our DFT code, with a search for lower electronic states, 2 runs (90 to 94 atoms): 33 to 44 s each on 16 vCPUs (AMD EPYC).", "RPBE single point on a slab in our DFT code, with a search for lower electronic states, 2 runs (90 to 94 atoms): 32 to 44 s each on 16 vCPUs (AMD EPYC).", "searches for saddles and their ends with a learned potential, and not DFT (94 atoms): 25 s on one shared H100.", "rev-vdW-DF2 force constants of an adsorbate by finite differences in our DFT code (94 atoms): 379 s on 16 vCPUs (AMD EPYC)."]}